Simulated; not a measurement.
{"material": "amorphous SiO₂/largely crystalline HfO₂ with an oxide layer of 50% Yb and 50% Zr, at 3.6×10¹⁴ cations/cm²", "family": "thinner and thicker dipole layers between amorphous silica and largely crystalline hafnia", "design": {"dopant": "Zr", "codopant": "Yb", "share": 50, "cations": 4}, "added_cations_1e14_per_cm2": {"Yb": 1.81, "Zr": 1.81}, "method": "Learned potentials made this structure. NEP89 quenched the two films, and PET-MAD relaxed them, and then, with every mass set to 25 u, melted the middle of the stack at 5000 K, held it at 3200 K for 4.5 ps, cooled it to 1400 K in 9 ps and then to 100 K, and relaxed it. r²SCAN in VASP at 420 eV (PAW, Γ point, dipole correction) then relaxed it for up to 12 steps, towards 0.12 eV/Å. Atoms tagged 0 stayed where the potentials put them, and those tagged 2 moved as one body. A threshold shift is the vacuum step of a blank, which is the same stack with a layer of HfO₂, less this stack's. The learned potential is poor for open 4f shells, so it melted Lu in place of Yb, and only the DFT relaxation tells the two apart. There Yb is trivalent, with its 4f electrons held in the core, so their levels are left out of the gap. Our DFT code has no PAW file of Eu, Gd or Yb with 4f in the core, so VASP calculated these cells. The undoped ones are our DFT code's. The blank's layer has as many cations as this one. What HSE06 adds to the blank is taken from a blank with eight. No cell was tested for whether bonds still join the silica to the hafnia.", "check_against_measurements": "At this dose the method failed its check. With La, Al and Y, mean shifts from the blank were 0.165 V off, where predicting no shift gives 0.166, though the three came out in the measured order. From the stack with no layer, which wasn't the check's zero, they were 0.05 V off. The measured values were interpolated or scaled from other doses, and the other elements and quantities are unchecked at this one. No measured shift was compared for Yb. No measured shift was compared for Zr.", "limits": "There is no silicon channel, gate metal or fixed charge, and the layer was put at the interface by hand. The potentials have no explicit long-range electrostatics. PET-MAD's energies favour large dipoles more than r²SCAN's do, so it probably exaggerates differences between layers. The slab's free faces can set its gap. The melt's height is fixed by an assumed volume for each oxide, which the added thickness mostly repeats.", "note": "This is one small glass. Its step scatters from glass to glass by 0.6 to 1.2 V, depending on the layer, so only the mean of many is a prediction. A state's shares are of its weight inside VASP's PAW spheres, and another division would give other shares.", "zero_of_the_shifts": "The blank only adds HfO₂ to HfO₂, which should shift nothing, yet its vacuum step lies 0.21 ± 0.05 V from that of the stack with no layer, for an unknown cause. So the zero of these shifts is unsure by about that much, and those from the blank were mostly more negative than the measured ones. This layer's mean shift is negative from the blank and positive from the stack with no layer, so the calculation doesn't show which way it moves a threshold.", "threshold_shift_of_all_cells_V": {"mean": -0.121, "standard_error": 0.069, "cells": 128, "mean_from_the_stack_with_no_layer": 0.092}, "r2SCAN": {"vacuum_step_hafnia_less_silica_eV": -0.99, "slab_gap_eV": 4.431, "highest_filled_state_shares": {"O": 0.93, "Si": 0.0, "Hf": 0.02, "Yb": 0.04, "Zr": 0.01}, "lowest_empty_state_shares": {"O": 0.15, "Si": 0.0, "Hf": 0.85, "Yb": 0.0, "Zr": 0.0}, "threshold_shift_V": 0.183, "largest_force_left_eV_per_angstrom": 0.274, "dopants": {"Yb": {"effective_coordination_number": 4.95, "oxygen_bond_angstrom": 2.201, "share_of_its_oxygens_on_Si": 0.33, "share_of_its_oxygens_on_Hf": 0.44}, "Zr": {"effective_coordination_number": 4.91, "oxygen_bond_angstrom": 2.067, "share_of_its_oxygens_on_Si": 0.11, "share_of_its_oxygens_on_Hf": 0.67}}, "Si_O_Si_bridges": 47, "oxygens_on_one_Si": 2, "O_O_bonds": 0}, "HSE06_on_that_structure": {"slab_gap_eV": 5.534}, "structure_from_the_learned_potentials": {"cell_angstrom": [10.5, 10.5, 28.0], "elements": "O Si Si O O Si Si O O Si O O Si O O O O O Si O O O O O O O O O Si O O Si O O O Si Si O O O Si O O O Si O O Si O O Si Si Si O Si O O O O Si O O Si Si Si O Si Si O O O O Hf Hf O Hf Hf O O O Hf Hf O O O O O O O O O O Hf O O O Hf Hf Hf O O O O O O Hf O Hf O O O O O O O O O Hf Hf Hf O O O Hf O O O Hf O O Hf Hf Hf O O Hf O O Hf O O Hf O Hf O O Yb O Yb Zr O O O O Zr", "tags": "10001011111010010011000010101010111011110000100001011100011010100010011012111211221212221212222112122111222112121122222121111112121121222211112211111111111", "positions_angstrom": [[10.285, 0.135, 10.035], [2.773, 7.508, 6.211], [5.548, 6.995, 7.015], [3.584, 1.217, 7.956], [2.519, 1.601, 10.279], [3.217, 6.475, 8.721], [10.359, 5.131, 10.738], [2.844, 3.028, 12.423], [4.176, 10.116, 10.086], [4.448, 9.96, 11.696], [8.107, 2.365, 9.675], [2.497, 7.604, 7.81], [2.351, 1.568, 11.895], [8.548, 8.969, 6.053], [0.393, 4.509, 6.789], [10.44, 9.259, 12.28], [6.854, 7.806, 7.527], [10.115, 5.268, 9.152], [3.873, 1.116, 9.51], [4.28, 8.382, 12.197], [9.142, 8.653, 8.623], [6.147, 5.694, 6.253], [2.276, 0.732, 5.823], [8.913, 0.657, 7.59], [1.4, 4.68, 11.037], [10.33, 0.14, 5.445], [0.782, 1.287, 12.238], [8.212, 4.478, 7.496], [10.184, 0.241, 11.654], [4.796, 1.503, 5.673], [9.273, 4.088, 11.276], [2.027, 4.667, 6.743], [3.091, 6.93, 10.256], [8.651, 0.626, 12.066], [5.114, 2.081, 9.917], [0.05, 9.358, 9.043], [5.347, 3.68, 9.697], [3.311, 0.367, 12.452], [7.732, 8.786, 12.19], [1.823, 7.658, 12.454], [6.69, 4.342, 6.954], [7.545, 0.778, 5.329], [4.416, 7.71, 6.058], [2.776, 3.269, 6.333], [7.406, 10.133, 11.408], [5.593, 3.934, 8.096], [2.401, 5.958, 5.775], [9.656, 5.201, 7.605], [9.346, 6.672, 6.994], [5.915, 0.054, 11.985], [8.824, 0.057, 6.058], [2.923, 4.4, 11.546], [0.484, 7.921, 11.55], [0.834, 8.32, 10.012], [1.202, 10.078, 6.151], [2.55, 5.073, 8.231], [4.798, 6.534, 8.375], [10.126, 6.561, 11.5], [3.973, 4.312, 10.301], [6.364, 1.635, 6.086], [6.613, 4.228, 10.529], [6.475, 1.238, 7.669], [7.856, 3.294, 11.082], [3.366, 1.736, 6.44], [7.773, 1.135, 8.652], [0.888, 9.844, 7.741], [3.248, 7.156, 11.838], [8.456, 7.984, 7.319], [6.737, 3.186, 5.841], [3.494, 5.664, 12.441], [7.424, 10.434, 9.791], [1.851, 8.677, 5.557], [4.515, 3.122, 18.469], [4.552, 2.195, 22.245], [6.581, 0.32, 15.014], [8.046, 3.148, 18.463], [0.981, 8.45, 18.591], [2.801, 1.046, 22.669], [0.828, 9.593, 16.896], [8.053, 9.768, 17.035], [2.799, 10.112, 21.142], [6.304, 10.111, 21.14], [9.445, 0.383, 14.978], [4.552, 3.448, 20.663], [4.746, 9.593, 16.944], [6.304, 8.738, 22.61], [9.802, 8.737, 22.621], [8.063, 8.7, 20.658], [6.318, 2.061, 18.586], [2.8, 6.299, 22.67], [6.288, 9.836, 18.967], [4.552, 0.723, 20.854], [9.799, 4.857, 21.146], [8.051, 5.976, 20.85], [6.303, 1.046, 22.668], [2.786, 9.841, 18.838], [8.064, 8.48, 18.567], [4.551, 7.445, 22.242], [2.805, 5.832, 17.245], [1.044, 8.699, 20.658], [8.054, 3.45, 20.661], [9.823, 9.834, 18.962], [6.315, 7.274, 18.89], [8.058, 7.024, 17.068], [1.051, 0.726, 20.853], [2.798, 4.859, 21.148], [4.55, 5.973, 20.855], [1.075, 3.12, 18.463], [6.33, 4.577, 19.004], [6.303, 3.487, 22.616], [2.794, 2.043, 18.697], [8.054, 0.726, 20.85], [9.804, 7.27, 18.883], [0.912, 7.068, 16.956], [1.05, 3.448, 20.666], [2.797, 8.738, 22.61], [6.301, 6.298, 22.668], [8.054, 2.193, 22.243], [6.301, 4.86, 21.145], [6.362, 5.834, 17.449], [4.553, 8.698, 20.658], [2.826, 6.983, 15.293], [2.799, 7.304, 18.648], [6.332, 0.571, 17.06], [6.21, 7.894, 14.75], [1.12, 1.65, 16.868], [9.778, 4.572, 19.003], [8.053, 7.445, 22.241], [9.894, 7.896, 14.714], [9.797, 3.485, 22.62], [9.754, 0.582, 16.989], [2.793, 0.51, 17.098], [1.048, 7.446, 22.242], [2.804, 4.584, 18.958], [9.798, 6.294, 22.67], [9.802, 10.107, 21.143], [9.801, 1.042, 22.671], [1.049, 5.974, 20.854], [4.618, 8.427, 18.613], [1.042, 4.593, 17.038], [4.566, 4.59, 17.037], [9.752, 5.834, 17.446], [2.801, 3.488, 22.621], [1.051, 2.192, 22.248], [7.47, 2.791, 12.548], [4.702, 7.062, 16.983], [7.937, 1.726, 14.348], [2.801, 9.732, 15.288], [8.036, 8.928, 14.364], [1.183, 8.299, 15.261], [9.77, 2.062, 18.538], [8.009, 1.901, 16.665], [4.482, 1.644, 16.886], [8.053, 4.576, 17.005], [4.445, 8.321, 15.315]]}, "structure_after_r2SCAN": {"cell_angstrom": [10.5, 10.5, 28.0], "elements": "O Si Si O O Si Si O O Si O O Si O O O O O Si O O O O O O O O O Si O O Si O O O Si Si O O O Si O O O Si O O Si O O Si Si Si O Si O O O O Si O O Si Si Si O Si Si O O O O Hf Hf O Hf Hf O O O Hf Hf O O O O O O O O O O Hf O O O Hf Hf Hf O O O O O O Hf O Hf O O O O O O O O O Hf Hf Hf O O O Hf O O O Hf O O Hf Hf Hf O O Hf O O Hf O O Hf O Hf O O Yb O Yb Zr O O O O Zr", "tags": "10001011111010010011000010101010111011110000100001011100011010100010011012111211221212221212222112122111222112121122222121111112121121222211112211111111111", "positions_angstrom": [[10.313, 0.131, 10.029], [2.773, 7.508, 6.211], [5.548, 6.995, 7.015], [3.584, 1.217, 7.956], [2.518, 1.599, 10.265], [3.217, 6.475, 8.721], [10.361, 5.09, 10.726], [2.856, 3.01, 12.412], [4.146, 10.081, 10.054], [4.449, 9.931, 11.659], [8.126, 2.365, 9.638], [2.497, 7.604, 7.81], [2.356, 1.555, 11.881], [8.548, 8.969, 6.053], [0.393, 4.509, 6.789], [10.487, 9.245, 12.256], [6.854, 7.806, 7.527], [10.115, 5.268, 9.152], [3.872, 1.103, 9.504], [4.245, 8.352, 12.212], [9.142, 8.653, 8.623], [6.147, 5.694, 6.253], [2.276, 0.732, 5.823], [8.913, 0.657, 7.59], [1.409, 4.663, 11.015], [10.33, 0.14, 5.445], [0.789, 1.272, 12.223], [8.212, 4.478, 7.496], [10.194, 0.221, 11.649], [4.796, 1.503, 5.673], [9.292, 4.031, 11.261], [2.027, 4.667, 6.743], [3.083, 6.943, 10.241], [8.63, 0.563, 11.96], [5.122, 2.057, 9.923], [0.05, 9.358, 9.043], [5.353, 3.659, 9.688], [3.349, 0.372, 12.408], [7.809, 8.657, 11.968], [1.787, 7.59, 12.405], [6.69, 4.342, 6.954], [7.545, 0.778, 5.329], [4.416, 7.71, 6.058], [2.776, 3.269, 6.333], [7.425, 10.03, 11.294], [5.593, 3.934, 8.096], [2.401, 5.958, 5.775], [9.656, 5.201, 7.605], [9.346, 6.672, 6.994], [5.945, -0.059, 11.891], [8.824, 0.057, 6.058], [2.929, 4.363, 11.514], [0.427, 7.882, 11.51], [0.82, 8.285, 9.988], [1.202, 10.078, 6.151], [2.55, 5.073, 8.231], [4.798, 6.534, 8.375], [10.1, 6.515, 11.465], [3.97, 4.287, 10.266], [6.364, 1.635, 6.086], [6.629, 4.235, 10.486], [6.475, 1.238, 7.669], [7.857, 3.281, 11.03], [3.366, 1.736, 6.44], [7.773, 1.135, 8.652], [0.888, 9.844, 7.741], [3.236, 7.108, 11.816], [8.456, 7.984, 7.319], [6.737, 3.186, 5.841], [3.521, 5.626, 12.386], [7.416, 10.408, 9.71], [1.851, 8.677, 5.557], [4.514, 2.753, 17.913], [4.553, 1.799, 21.663], [6.562, -0.074, 14.623], [8.042, 2.788, 17.932], [0.994, 8.038, 18.038], [2.802, 0.651, 22.087], [0.834, 9.221, 16.4], [8.066, 9.335, 16.482], [2.8, 9.716, 20.56], [6.305, 9.715, 20.558], [9.454, 0.064, 14.579], [4.552, 3.052, 20.082], [4.75, 9.216, 16.469], [6.305, 8.342, 22.028], [9.803, 8.341, 22.04], [8.063, 8.304, 20.077], [6.302, 1.699, 18.104], [2.8, 5.903, 22.089], [6.315, 9.436, 18.426], [4.553, 0.327, 20.272], [9.8, 4.461, 20.564], [8.052, 5.58, 20.269], [6.303, 0.65, 22.086], [2.784, 9.44, 18.304], [8.076, 8.054, 18.012], [4.552, 7.05, 21.66], [2.816, 5.458, 16.684], [1.044, 8.304, 20.077], [8.055, 3.054, 20.08], [9.81, 9.442, 18.414], [6.336, 6.88, 18.31], [8.071, 6.631, 16.494], [1.051, 0.331, 20.271], [2.799, 4.463, 20.567], [4.551, 5.577, 20.274], [1.085, 2.752, 17.903], [6.339, 4.21, 18.422], [6.304, 3.092, 22.034], [2.799, 1.674, 18.156], [8.054, 0.33, 20.268], [9.806, 6.878, 18.301], [0.942, 6.671, 16.425], [1.051, 3.052, 20.084], [2.798, 8.343, 22.028], [6.302, 5.902, 22.087], [8.054, 1.797, 21.662], [6.302, 4.464, 20.564], [6.37, 5.457, 16.855], [4.553, 8.302, 20.077], [2.862, 6.685, 14.803], [2.805, 6.913, 18.096], [6.31, 0.176, 16.649], [6.262, 7.458, 14.369], [1.12, 1.261, 16.369], [9.779, 4.206, 18.425], [8.054, 7.05, 21.66], [9.913, 7.478, 14.277], [9.798, 3.09, 22.038], [9.785, 0.196, 16.564], [2.799, 0.129, 16.597], [1.049, 7.051, 21.661], [2.803, 4.208, 18.39], [9.799, 5.898, 22.089], [9.802, 9.712, 20.562], [9.802, 0.646, 22.089], [1.05, 5.578, 20.273], [4.616, 7.999, 18.07], [1.055, 4.204, 16.466], [4.564, 4.202, 16.472], [9.767, 5.453, 16.859], [2.802, 3.092, 22.039], [1.051, 1.797, 21.666], [7.418, 2.72, 12.444], [4.698, 6.662, 16.463], [7.88, 1.407, 14.056], [2.821, 9.424, 14.829], [8.061, 8.57, 14.188], [1.213, 7.966, 14.748], [9.785, 1.707, 18.032], [7.994, 1.481, 16.272], [4.499, 1.251, 16.391], [8.063, 4.176, 16.432], [4.49, 8.003, 14.816]]}, "run_times": ["melt and quench of 2 cells with the learned potential PET-MAD, 64 runs (155 atoms): 2,494 to 3,785 s each on 4 vCPUs (AMD EPYC, Intel Xeon).", "r²SCAN relaxation in VASP, 128 runs (155 atoms): 905 to 5,719 s each on 16 vCPUs (AMD EPYC, Intel Xeon).", "HSE06 single point in VASP, 4 runs (155 atoms): 1,157 to 1,692 s each on 16 vCPUs (AMD EPYC, Intel Xeon)."]}